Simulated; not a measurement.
{"formula": "Sr3Th2HfP6", "space_group": "C2/m", "property": "effective masses", "method": {"name": "r²SCAN+rVV10 without spin–orbit coupling or phonons, as the bare bands' conductivity masses, averaged over each edge's carriers at 300 K", "program": "The DFT code and BoltzTraP2 26.3.1", "known_error": "We have no test on the bands of thorium, whose masses depend strongly on the functional."}, "notes": ["A carrier's mass is the harmonic mean over directions.", "The distance to the next band is the least at one k-point, among the states within 0.1 eV of the edge.", "In reality an actinide's 5f bands are much changed by spin–orbit coupling and by correlation, which are left out, so the figures for any edge that is made of them are only a rough guide.", "Coordinates of k are in the reciprocal axes of the conventional cell."], "caution": "The crystal's structure or ground state is in some doubt; see the notes after the results.", "structure": {"cell": {"a": 7.172, "b": 12.425, "c": 7.361, "beta": 109.02}, "sites": [["Sr", "2a", 0, 0, 0], ["Sr", "4g", 0, 0.3313, 0], ["Th", "4h", 0, 0.1663, 0.5], ["Hf", "2d", 0, 0.5, 0.5], ["P", "4i", 0.258, 0, 0.7191], ["P", "8j", 0.2308, 0.3421, 0.719]], "relaxed_in": "r²SCAN+rVV10", "starting_structure": "a calculated one from the Alexandria database"}, "values": {"electron_mass_mₑ": 0.26, "electron_masses_by_direction_mₑ": {"at 12° from [10−1]": 0.3, "across that direction": 0.25}, "electron_density_of_states_mass_mₑ": 0.64, "effective_density_of_conduction_states_at_300_K_per_cm3": 1.3e+19, "conduction_bottom_at": "zone-boundary point k = (0, 1, 0)", "distance_to_the_next_conduction_band_eV": 0.64, "hole_mass_mₑ": 0.47, "hole_masses_by_direction_mₑ": {"along a": 0.4, "along b": 0.4, "normal to the ab plane": 0.76}, "hole_density_of_states_mass_mₑ": 0.75, "effective_density_of_valence_states_at_300_K_per_cm3": 1.6e+19, "valence_top_at": "Γ", "distance_to_the_next_valence_band_eV": 0.0}, "ground_state": {"method": "r²SCAN+rVV10", "program": "dft", "energy_above_hull_meV_per_atom": 30, "magnetic_order": "none"}, "notes_on_the_results": {"notes": ["Two bands meet at the valence top, to within 5 meV.", "The remaining notes are on the crystal's structure and ground state.", "In r²SCAN+rVV10, a gap as narrow as this crystal's is often half the real one, or less."]}, "run_times": {"this_property": ["r²SCAN+rVV10 single point with band energies, 6 runs (12 atoms, 80 k-points): from 8 s (bands at 63 k-points) to 35 s (bands at 320 k-points) on 16 vCPUs, summing to 1.7 min.", "BoltzTraP2, band interpolation and Boltzmann transport (12 atoms, 5 bands, 698 irreducible k-points): 26 s on 4 vCPUs (Intel Xeon).", "Together these used 29 vCPU-minutes."]}}